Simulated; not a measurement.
{"formula": "Zr2PdGa8", "space_group": "P4/mmm", "property": "orbital make-up of the electronic states", "method": {"name": "r²SCAN, with Löwdin's projections of the states", "program": "our DFT code", "known_error": "In our tests on 61 crystals, our DFT code and VASP agreed within 0.05 eV on a centre and 1 point on a share nine times in ten, but another choice of orbitals often changes a share by 10 to 60% of itself, and typically moves a centre by 0.1 eV, or by 0.3 for an early metal's d and 0.7 for a metal's p."}, "notes": ["Our DFT code projects the states on free atoms' orbitals, made orthogonal by Löwdin's method, and our own script averages over energy, so counts and shares are approximate.", "A shell's centre is the mean energy of the middle 80% of its filled states, over all its element's atoms, and its marks are the means around their 10% and 90% points. Its count includes its share of the bonds, so a formally empty shell has one too.", "Energies are from the Fermi level, and states are counted down to −12 eV, or −17 for Zr 4d, Ga 4s and Ga 4p. A shell may have gaps between its marks, so its centre is a mean and needn't be a level. Weight in a distant band can pull a mark far out, and the centre too.", "Densities of states are of both spins, and are converged to about 5%, except beside narrow peaks and in dips. Those at the Fermi level are averaged over about 0.1 eV, so beside a steep edge they take in its tail.", "The rest of the states lies in shells that aren't named, such as most elements' outer s, or in no orbital, as between the atoms. Most metals' empty p shells aren't projected on, so their neighbours' counts and shares take in part of that weight."], "values": {"filled_shells": {"Zr 4d": {"electrons_per_atom": 3.3, "centre_eV": -2.99, "lower_mark_eV": -6.9, "upper_mark_eV": -0.7}, "Pd 4d": {"electrons_per_atom": 9.2, "centre_eV": -4.8, "lower_mark_eV": -6.5, "upper_mark_eV": -3.0}, "Ga 4s": {"electrons_per_atom": 1.1, "centre_eV": -6.98, "lower_mark_eV": -10.2, "upper_mark_eV": -2.3}, "Ga 4p": {"electrons_per_atom": 2.0, "centre_eV": -4.22, "lower_mark_eV": -8.9, "upper_mark_eV": -1.1}}, "states_at_the_fermi_level_per_eV_per_atom": 0.27, "mean_states_per_eV_per_atom_in_ranges_from_the_fermi_level": {"−1.5 to 0 eV": 0.28, "−0.3 to 0 eV": 0.26, "0 to 0.3 eV": 0.38, "0 to 1.5 eV": 0.52}, "shares_at_the_fermi_level_percent": {"Ga 4p": 43, "Zr 4d": 30, "Ga 4s": 18, "Pd 4d": 4, "the rest": 5}, "states_at_the_fermi_level_per_eV_per_atom_of_its_element": {"Zr 4d": 0.44, "Pd 4d": 0.11, "Ga 4s": 0.067, "Ga 4p": 0.16}}, "structure": {"cell": {"a": 4.203, "c": 10.69}, "sites": [["Zr", "2g", 0, 0, 0.3173], ["Pd", "1a", 0, 0, 0], ["Ga", "2e", 0, 0.5, 0.5], ["Ga", "2h", 0.5, 0.5, 0.3105], ["Ga", "4i", 0, 0.5, 0.1321]], "relaxed_in": "r²SCAN", "starting_structure": "a calculated one from the Alexandria database"}, "ground_state": {"method": "r²SCAN", "program": "our DFT code", "energy_above_hull_meV_per_atom": 47, "magnetic_order": "none"}, "notes_on_the_results": {"notes": ["Within 1.5 eV of the Fermi level the density of states, per eV and atom and averaged over about 0.1 eV, is highest (0.76) at +1.45 eV. Within 1.5 eV of the Fermi level it is lowest (0.24) at −1.30 eV."]}, "run_times": {"this_property": ["Our DFT code, r²SCAN single point with density of states (11 atoms, 324 k-points, 1,536-point k-mesh for the density of states): 19 s on 16 vCPUs (AMD EPYC)."]}}